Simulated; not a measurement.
{"formula": "ZrOs", "space_group": "Pm-3m", "property": "electron–phonon coupling and superconductivity", "method": {"name": "Harmonic phonons and their coupling to the electrons by linear response in r²SCAN, without spin–orbit coupling, and then the isotropic Eliashberg equations, with an assumed μ* of 0.13, the conventional value (arXiv:cond-mat/9604124), which we take at the phonons' root mean square energy", "program": "dft", "known_error": "In our tests on 39 superconductors it gave 0.3 to 5.5 times the measured transition temperature, and typically 1.3 times, on 20 its λ was typically 1.5 times the value inferred from experiment, and a few metals that hardly superconduct, or don't, got transitions of up to 12 K."}, "notes": ["The mesh of phonons stands for a supercell 14 Å wide. The electrons' smearing of 0.4 eV, with which the phonons were calculated, can hide a weak charge-density wave. For the sums over the Fermi surface, the phonons and their coupling were interpolated onto a much denser mesh.", "With an eighth of the points on the mesh for the Fermi surface, λ comes out within 1%. The full mesh's density of states is within 3% of the converged one. The phonons' own mesh wasn't refined. At q = (0.5, 0, 0) and q = (0.5, 0.5, 0) in the reciprocal axes of the cell that is given, where a distortion would double the primitive cell, the phonons are merely interpolated, so an instability there could be missed.", "Spin–orbit coupling is left out, which may matter with Os.", "A transition temperature of zero means that none was found down to 0.1 K."], "structure": {"cell": {"a": 3.273}, "sites": [["Zr", "1a", 0, 0, 0], ["Os", "1b", 0.5, 0.5, 0.5]], "relaxed_in": "r²SCAN", "starting_structure": "a measured one from the Crystallography Open Database"}, "values": {"electron_phonon_coupling_lambda": 0.11, "lambda_by_the_element_that_moves": {"Zr": 0.06, "Os": 0.05}, "three_lowest_branches_share_of_lambda_percent": 40, "most_strongly_coupled_share_of_the_zone_that_gives_half_of_lambda_percent": 22, "superconducting_temperature_K": 0.0, "superconducting_temperature_at_other_mu_star_K": {"0.10": 0, "0.16": 0}, "superconducting_temperature_anisotropic_K": 0.0, "sommerfeld_coefficient_with_phonon_enhancement_mJ_per_K2_per_mol_of_formula_units": 0.95, "states_of_both_spins_at_fermi_level_per_eV_per_atom": 0.18, "plasma_energy_eV": 4.8, "root_mean_square_fermi_speed_1e6_m_per_s": 0.93, "coupling_weighted_logarithmic_mean_phonon_energy_meV": 20, "coupling_weighted_root_mean_square_phonon_energy_meV": 22, "lambda_times_mean_square_phonon_energy_meV2": 53, "phonon_energy_below_which_half_of_lambda_lies_meV": 20, "highest_phonon_energy_meV": 37}, "measured": ["Measured: superconducting temperature 1.5 K."], "ground_state": {"method": "r²SCAN", "program": "dft", "energy_above_hull_meV_per_atom": 0, "magnetic_order": "none"}, "run_times": {"this_property": ["r²SCAN single point (2 atoms, 256 k-points): 4 s on 4 vCPUs (AMD EPYC).", "r²SCAN relaxation, 2 runs (2 atoms): 8 s (2,916 k-points, 3 steps) and 11 s (5,488 k-points, 4 steps) on 4 vCPUs (AMD EPYC).", "r²SCAN DFPT electron–phonon coupling with its ground state, Boltzmann resistivity and Eliashberg equations (2 atoms, 1,458 k-points, 54-point q-mesh, 35,152-point fine k- and q-mesh): 3.7 min on 16 vCPUs (AMD EPYC).", "Together these used 61 vCPU-minutes."]}}